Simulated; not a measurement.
{"step": "SiH3Br* → SiH2Br* + H*", "face": "C49-TiSi₂(021)", "about": "Part of a network of reactions for the thermal atomic layer deposition of TiSi2 on itself. The slab was cut from the crystal at rev-vdW-DF2's lattice (a = 3.537, b = 13.585, c = 3.572 Å), and is 8.6 Å thick, with its lowest 56% of atoms held and Si outermost. In rev-vdW-DF2 it had the lowest surface energy, by only 0.1%, of 34 endings of 9 low-index faces that aren't polar, each in its smallest cell, at chemical potentials midway between those of the film's equilibria with its two neighbouring solids. In rev-vdW-DF2's tests of this slab with Cl, CO and an adatom, a finer k-mesh than the energies' moved an energy of adsorption by up to 0.010 eV (0.7%), a wider cell (where the site was the same) by 0.01 eV (0.8%), and more held layers by 0.04 eV (3.3%), where the percentages are of those energies' mean size. By rev-vdW-DF2's static energies this ending would take up more Si even at the film's Si-poor limit, so a lone fragment here binds to a face that would probably be partly covered. The solid TiSi2 of a cycle's reactions is the usual form, against which this one's static energy is -0.015 eV an atom in rev-vdW-DF2. The film is taken to be this form of the crystal, though it may grow in another, or be amorphous.", "method": "Plane-wave PAW DFT in our DFT code. rev-vdW-DF2 made the structures and vibrations, from starts that learned potentials proposed, and r²SCAN+rVV10, optB88-vdW and RPBE are single points on those structures. optB88-vdW is close kin to rev-vdW-DF2, so their agreement shows little, and RPBE has no dispersion, so it binds large fragments too weakly. A star marks what is adsorbed. Each fragment is alone in its cell on a clean face, where a film that grows is crowded and rough. Energies are electronic, with no zero-point energy unless they say so. The slab is Ti30Si60, with its lowest 50 atoms held, in a cell of 1.36 nm² by 25 Å, with a dipole correction. Its k-mesh is 2×2 shifted for structures and 3×3 for energies, which are extrapolated from a Gaussian smearing of 0.2 eV. Each energy had a search for lower electronic states. rev-vdW-DF2's also tested for a magnet, and the other methods have spin only where it found one. Wavenumbers are with the slab held still, so by the reduced mass the stretch of a bond to one of its atoms is too low, by up to about half where that atom is much the lighter. Reactants and products are each at their lowest found, and apart, from runs that aren't among those timed here. For a metal complex that any cycle doses, a whole silane, H2, O2, O3 and N2O, that is only among the forms in which it lands from the gas. Free molecules and solids were relaxed in rev-vdW-DF2 too, in cells and meshes of their own, and each method has one cutoff for them and the slab. Atoms count as bonded within 1.22 times the sum of their covalent radii plus 0.1 Å, and hollows of different stacking aren't told apart.", "search": "The learned potential PET-MAD began 18 scans and 40 guesses with the bonds half made, and refined the lowest, which it also tried at 24 other places. Another learned potential climbed from 32 copies of the lowest tops. DFT tried 4 of the lowest paths, and a lower one may exist. Moves between sites and conformers are taken to be faster than the step. One calculator jumped between all these structures, which is the likely cause of any warning on its trajectory's energy.", "known_errors": ["Against 15 barriers of small molecules on Ru, Rh, Ir and NiAl, derived from measurements (three are those of functionals that match molecular beams, one of them RPBE), the mean absolute error was 0.41 eV (46% of the mean size) in rev-vdW-DF2, 0.50 (55%) in r²SCAN+rVV10, 0.35 (39%) in optB88-vdW and 0.16 (18%) in RPBE. On average rev-vdW-DF2 put the 7 from the gas 0.56 eV (77%) too low, the 5 splittings on the surface 0.29 eV (31%) too low and the 3 recombinations 0.28 eV (22%) too high. In rev-vdW-DF2, 29 differences between them of over 0.2 eV (0.87 on average) were 58% off, and 86% had the right sign. So rev-vdW-DF2 missed our pass mark (0.2 eV and 25%, with differences under 50% off and 85% right in sign). RPBE met it. Trends between faces are barely tested. No measured case had a halogen, a precursor or a large ligand, or was on Mo or a silicide.", "A random 162 steps were searched again on PET-MAD alone, about three times as hard and from another seed. In rev-vdW-DF2 its top was over 0.1 eV lower (about 14% of a typical barrier) in 24, and that much higher in 11. Only 10 of the lower ones were converged saddles that lead to the products, and those were at most 0.5 eV lower.", "As a test of the program alone, VASP made r²SCAN+rVV10 single points on the same structures for 1099 steps of smaller fragments without spin. Its barriers differed from our DFT code's by a mean 0.004 eV (0.6% of their mean size), and by at most 0.03."], "outcome": "The top is a saddle that was converged on DFT's forces, with a negative curvature along its mode. DFT relaxations from its two sides gave the structures before and after it. Those could stop at 0.05 eV/Å, so either may be a shelf and no true minimum.", "top_above_the_reactants_eV": {"rev-vdW-DF2": 0.02, "r²SCAN+rVV10": 0.01, "optB88-vdW": 0.07, "RPBE": 0.1, "range": "0.09 eV, of values near zero (0.06 eV without RPBE)"}, "top_above_the_free_molecule_eV": {"rev-vdW-DF2": -0.33, "r²SCAN+rVV10": -0.31, "optB88-vdW": -0.26, "RPBE": 0.43, "range": "0.76 eV, 229% of their mean size (0.07 eV without RPBE)", "signs": "differ, but only by RPBE's"}, "reaction_energy_eV": {"rev-vdW-DF2": -1.11, "r²SCAN+rVV10": -1.29, "optB88-vdW": -1.05, "RPBE": -0.99, "range": "0.30 eV, 27% of their mean size (0.24 eV without RPBE)", "signs": "agree"}, "rates": {"about": "By transition-state theory, at kT/h over the highest in free energy of the top and the two sides, with no tunnelling, diffusion or count of equivalent paths. Where two fragments meet, a constant is per site, and is to be multiplied by both coverages. The adsorbate's atoms vibrate harmonically on a rigid slab, with imaginary modes and those under 50 cm⁻¹ raised to that, which understates the entropy of what is loosely bound.", "°C": [200, 300, 400], "forward": {"rev-vdW-DF2_zero_point_change_to_the_top_eV": -0.05, "rev-vdW-DF2_prefactor_over_the_top_at_300_°C_per_s": "1.4e+12", "log10_rate_constant_per_s": {"rev-vdW-DF2": [12.5, 12.4, 12.4], "r²SCAN+rVV10": [12.5, 12.5, 12.4], "optB88-vdW": [11.9, 11.9, 12.0], "RPBE": [11.6, 11.7, 11.8], "range": [0.9, 0.8, 0.6], "range_without_RPBE": [0.6, 0.6, 0.4]}}, "backward": {"rev-vdW-DF2_zero_point_change_to_the_top_eV": -0.02, "rev-vdW-DF2_prefactor_over_the_top_at_300_°C_per_s": "5.8e+12", "log10_rate_constant_per_s": {"rev-vdW-DF2": [1.0, 3.1, 4.6], "r²SCAN+rVV10": [-0.9, 1.5, 3.2], "optB88-vdW": [1.0, 3.1, 4.6], "RPBE": [1.4, 3.4, 4.8], "range": [2.3, 1.9, 1.6], "range_without_RPBE": [1.9, 1.6, 1.4]}}, "from_the_gas": {"about": "Of an ideal gas that is trapped at every collision, and then either leaves or takes this step, on 15 sites a nm².", "collisions_per_site_and_s_at_10_Pa": [7700.0, 7000.0, 6400.0], "log10_chance_per_collision": {"rev-vdW-DF2": [-0.6, -1.1, -1.4], "r²SCAN+rVV10": [-0.7, -1.2, -1.5], "optB88-vdW": [-1.2, -1.6, -1.8], "RPBE": [-8.5, -7.6, -7.0], "range": [7.9, 6.5, 5.6], "range_without_RPBE": [0.6, 0.5, 0.4]}}}, "in_rev-vdW-DF2": {"apart": {"SiH3Br*": "Si to 1 Ti; H to 1 Ti", "H*": "H to 1 Si", "SiH2Br*": "Si to 1 Si and 1 Ti; H to 1 Ti"}, "along_the_path": {"before": {"eV_against_the_top_on_the_structures_mesh": -0.02, "parting_Si1–H3_Å": 1.56, "bonded": "Si to 1 Ti; H to 1 Ti"}, "top": {"eV_against_the_top_on_the_structures_mesh": 0.0, "parting_Si1–H3_Å": 1.7, "bonded": "Si to 1 Si and 1 Ti; H to 1 Ti"}, "after": {"eV_against_the_top_on_the_structures_mesh": -0.55, "parting_Si1–H3_Å": 3.3, "bonded": "Si to 1 Si; H to 1 Si and 1 Ti"}}, "at_the_top": {"bonds_to_the_slab_Å": {"Si1–Ti(s)": [2.76], "Si1–Si(s)": [2.92], "H3–Ti(s)": [1.84]}, "own_bonds_Å": {"Si1–H2": 1.5, "Si1–H3": 1.7, "Si1–H4": 1.5, "Si1–Br5": 2.29}, "bader_charge_e": -0.39, "bader_charges_e": {"Si1": 2.09, "H2": -0.63, "H3": -0.55, "H4": -0.64, "Br5": -0.66}, "work_function_eV": {"clean": 4.95, "with_it": 5.14}, "d_band_centre_of_the_bonded_atoms_when_clean_eV": 1.01, "largest_move_of_a_slab_atom_Å": 0.14, "wavenumbers_cm-1": "22 27 48 117 147 331 436 586 606 718 796 899 1460 2075 2084", "structure_Å": "Si1 0.00 0.00 1.66; H2 0.47 -1.42 1.73; H3 -0.30 1.37 0.70; H4 0.89 0.80 2.56; Br5 -2.00 0.05 2.77; Ti(s) 0.01 0.75 -1.00; Si(s) -1.68 -1.22 -0.39"}}, "notes": ["SiH3Br* is taken as it lands from the gas, with no full bond from its Si to the slab. A form with one may be much lower, and may be the one in which it lands on another face.", "In RPBE the reactant lies above the free molecule at this structure, so that method's rates here mean little."], "doubts": ["Some of these results are doubtful; see the notes after them."], "notes_on_the_results": {"doubts": ["On a rigid slab the saddle has no imaginary mode, so its lowest one is left out of the rates."]}, "run_times": ["a search for a fragment's poses with the learned potential PET-MAD (95 atoms): 297 s on 16 vCPUs (AMD EPYC).", "a search for a step's saddles with the learned potential PET-MAD (95 atoms): 1,619 s on 16 vCPUs (Intel Xeon).", "rev-vdW-DF2 search for a saddle and its ends in our DFT code, with the learned potential PET-MAD choosing the steps, 2 runs (95 atoms): 297 to 893 s each on 16 vCPUs (AMD EPYC, Intel Xeon).", "rev-vdW-DF2 relaxation of a slab in our DFT code (90 atoms): 52 s on 16 vCPUs (Intel Xeon).", "rev-vdW-DF2 single point on a slab in our DFT code, with a search for lower electronic states, 3 runs (90 to 95 atoms): 31 to 792 s each on 16 vCPUs (AMD EPYC, Intel Xeon).", "r²SCAN+rVV10 single point on a slab in our DFT code, with a search for lower electronic states, 2 runs (90 to 95 atoms): 119 to 303 s each on 16 vCPUs (AMD EPYC, Intel Xeon).", "optB88-vdW single point on a slab in our DFT code, with a search for lower electronic states, 2 runs (90 to 95 atoms): 33 to 68 s each on 16 vCPUs (AMD EPYC).", "RPBE single point on a slab in our DFT code, with a search for lower electronic states, 2 runs (90 to 95 atoms): 44 to 81 s each on 16 vCPUs (AMD EPYC).", "searches for saddles and their ends with a learned potential, and not DFT (95 atoms): 22 s on one shared H100.", "rev-vdW-DF2 force constants of an adsorbate by finite differences in our DFT code (95 atoms): 419 s on 16 vCPUs (AMD EPYC)."]}